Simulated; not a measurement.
{"material": "I4/mcm Fe₂B(101) on P-62m Pt₂Ge(10-10)", "family": "joints between two conductors", "design": {"substrate": "Pt2Ge", "film": "Fe2B", "fit": 1}, "method": "One abrupt interface between two stoichiometric slabs in vacuum, at 0 K, with the film strained to the substrate. Each crystal was relaxed beforehand in r²SCAN+rVV10 in VASP. The learned potential PET-MAD ranked its faces and endings, and with D3 chose the arrangement, and but for a ferromagnet set the film's thinning and inner displacements and each slab's far face, which DFT holds as they are. r²SCAN+rVV10 in our DFT code (PAW, 480 eV, dipole correction) relaxed up to 6 Å on each side of the interface, and the same atoms of each slab alone, for up to three pairs of endings. The values are those of the pair with the highest work of separation less what its two cuts cost in the potential.", "check_against_measurements": {"summary": "The works were compared with published values for 30 pairs. The 6 pairs of solid elements, whose values rest on estimated surface energies, were 0.27 J/m² off (root mean square), but the 24 of a metal on a carbide, nitride or boride, mostly measured as liquid drops and then raised by 28% (the median by which the solid metals' calculated surface energies exceed their liquids' measured surface tensions), were 1.3 J/m² too high on average, and their differences hardly beat predicting none (1.15 against 1.26 J/m²). The work functions of 41 faces, nearly all of elements, were 0.31 eV off, and 0.11 eV too low on average. Works between other compounds, and the distance, are unchecked. About a fifth of the library was added after this comparison: most of its magnets, ordered alloys and semimetals, every crystal of over 24 atoms, and those with Pr, Nd or a noble gas.", "properties": {"work of separation": {"bar": "missed, with an error in a change of 1.18 J/m², against a bar of 0.45 and 1.44 for predicting no change", "least_change_taken_as_resolved": "1.45 J/m²"}, "contact potential": {"bar": "missed, with an error in a change of 0.41 eV, against a bar of 0.30 and 0.82 for predicting no change", "least_change_taken_as_resolved": "0.45 eV"}}}, "warnings": ["Nothing tests whether the two crystals would react, or whether this interface could be grown. Other faces, endings or oxygen contents can give very different values."], "caution": "Some of these results are doubtful; see the notes after them.", "substrate": {"formula": "Pt2Ge", "space_group": "P-62m", "lattice_lengths_A": [6.712, 6.712, 3.548], "face": "(10-10)", "cells_in_the_ending": 1, "outer_planes_before_relaxing": "PtGe, Pt at 0.6 Å, Pt₂Ge at 2.2 Å", "bare_work_function_eV": 5.1}, "film": {"formula": "Fe2B", "space_group": "I4/mcm", "lattice_lengths_A": [5.081, 5.081, 4.226], "face": "(101)", "cells_in_the_ending": 1, "outer_planes_before_relaxing": "FeB, Fe at 0.5 Å, FeB at 1.8 Å, Fe at 2.2 Å", "bare_work_function_eV": 4.24}, "fit": "4 cells of Fe₂B(101) on 3 of Pt₂Ge(10-10), with [10-1] along [1-210], in 71.4 Å² and 138 atoms; the film is strained by +4.8% and +1.6% in the plane and −3.5% along its normal", "values": {"work_of_separation_J_per_m2": 3.62, "shortest_distance_across_A": 2.2, "contact_potential_eV": -0.86}, "standard_errors": {}, "definitions": {"work_of_separation_J_per_m2": "The energy to part the interface into two relaxed slabs, with the film still strained.", "shortest_distance_across_A": "The shortest distance between an atom of the substrate and one of the film.", "contact_potential_eV": "The film's work function less the substrate's, on the bare faces that join."}, "search": ["the learned potential PET-MAD, with D3's dispersion, relaxed 32 placings, and has a work of separation of 4.68 J/m² for this one", "Pt₂Ge ends, before relaxing and in one cell of its face, in PtGe, Pt at 0.6 Å, Pt₂Ge at 2.2 Å", "Fe₂B ends, before relaxing and in one cell of its face, in FeB, Fe at 0.5 Å, FeB at 1.8 Å, Fe at 2.2 Å", "the potential has no spin, and was given Cr in place of Fe", "in the search, ferromagnetic Fe₂B kept its bulk's structure throughout"], "other_endings": [], "bonding": "shortest distance across 2.20 Å (B–Pt, the film's atom first); contacts within 1.17 times their covalent radii and 0.7 Å of both atoms' shortest: B–Pt 7.0 per nm² at 2.20–2.26 Å, B–Ge 1.4 per nm² at 2.33 Å, Fe–Ge 11.2 per nm² at 2.39–2.70 Å, Fe–Pt 28.0 per nm² at 2.50–2.82 Å", "structure": {"cell_A": [[0.0, 6.712, 0.0], [-10.644, 0.0, 0.0], [0.0, 0.0, 34.56]], "symbols": "Pt Ge Pt Pt Pt Ge Pt Ge Pt Pt Ge Pt Pt Pt Ge Pt Ge Pt Pt Ge Pt Pt Pt Ge Pt Ge Pt Pt Ge Pt Pt Pt Ge Pt Ge Pt Pt Ge Pt Pt Pt Ge Pt Ge Pt Pt Ge Pt Pt Pt Ge Pt Ge Pt Fe B Fe Fe B Fe Fe B Fe Fe B Fe Fe B Fe Fe B Fe Fe B Fe Fe B Fe Fe B Fe Fe B Fe Fe B Fe Fe B Fe Fe B Fe Fe B Fe Fe B Fe Fe B Fe Fe B Fe Fe B Fe Fe B Fe Fe B Fe Fe B Fe Fe B Fe Fe B Fe Fe B Fe Fe B Fe Fe B Fe Fe B Fe Fe B Fe", "substrate_atoms": 54, "positions_from_the_learned_potential_A": [[-7.13, 1.51, 6.53], [-5.36, 6.39, 6.51], [-5.36, 3.82, 6.87], [-7.13, 5.72, 8.21], [-5.36, 1.29, 8.66], [-7.13, 3.21, 8.48], [-5.36, 4.24, 10.11], [-5.24, 6.58, 10.54], [-7.12, 2.06, 10.75], [-7.06, 5.42, 12.07], [-5.33, 3.41, 12.4], [-5.44, 0.99, 12.7], [-7.83, 2.32, 14.93], [-5.24, 4.89, 14.38], [-7.19, 6.52, 14.41], [-5.37, 1.16, 15.48], [-5.98, 3.36, 16.25], [-6.17, 5.78, 16.99], [-3.58, 1.51, 6.53], [-1.81, 6.39, 6.51], [-1.81, 3.82, 6.87], [-3.59, 5.72, 8.21], [-1.81, 1.29, 8.66], [-3.58, 3.21, 8.48], [-1.81, 4.24, 10.11], [-1.7, 6.58, 10.54], [-3.57, 2.06, 10.75], [-3.53, 5.4, 12.07], [-1.61, 3.4, 12.43], [-1.67, 0.96, 12.74], [-3.5, 2.71, 14.06], [-1.77, 4.86, 14.44], [-3.47, 0.13, 14.11], [-3.38, 2.4, 16.94], [-1.07, 3.22, 16.33], [-3.43, 6.17, 16.44], [-0.04, 1.51, 6.53], [-8.91, 6.39, 6.51], [-8.91, 3.82, 6.87], [-0.04, 5.72, 8.21], [-8.91, 1.29, 8.66], [-0.03, 3.21, 8.48], [-8.9, 4.24, 10.11], [-8.79, 6.58, 10.54], [-0.02, 2.06, 10.75], [-0.03, 5.45, 12.03], [-8.8, 3.22, 12.32], [-8.91, 0.83, 12.77], [-10.57, 2.39, 14.38], [-8.97, 4.75, 14.17], [-0.02, 6.62, 14.6], [-8.82, 6.42, 16.4], [-8.86, 2.44, 17.1], [-0.79, 5.76, 16.95], [-7.91, 1.96, 28.05], [-9.68, 0.61, 27.79], [-10.57, 2.62, 27.53], [-8.79, 3.94, 26.48], [-9.68, 5.95, 26.22], [-8.79, 1.25, 25.96], [-10.57, 2.57, 24.91], [-9.68, 4.58, 24.65], [-10.57, 6.59, 24.39], [-8.79, 1.2, 23.34], [-9.68, 3.21, 23.08], [-0.81, 1.86, 22.82], [-10.57, 6.54, 21.78], [-9.68, 1.83, 21.52], [-10.57, 3.84, 21.26], [-0.81, 1.81, 20.21], [-9.68, 0.46, 19.95], [-8.79, 2.47, 19.69], [-10.57, 3.79, 18.64], [-9.68, 5.8, 18.38], [-10.57, 1.1, 18.12], [-2.58, 1.96, 28.05], [-4.36, 0.61, 27.79], [-5.25, 2.62, 27.53], [-3.47, 3.94, 26.48], [-4.36, 5.95, 26.22], [-3.47, 1.25, 25.96], [-5.25, 2.57, 24.91], [-4.36, 4.58, 24.65], [-5.25, 6.59, 24.39], [-3.47, 1.2, 23.34], [-4.36, 3.21, 23.08], [-6.13, 1.86, 22.82], [-5.25, 6.54, 21.78], [-4.36, 1.83, 21.52], [-5.25, 3.84, 21.26], [-6.13, 1.81, 20.21], [-4.36, 0.46, 19.95], [-3.47, 2.47, 19.69], [-5.25, 3.79, 18.64], [-4.36, 5.8, 18.38], [-5.25, 1.1, 18.12], [-10.57, 5.32, 28.05], [-1.7, 3.97, 27.79], [-2.58, 5.97, 27.53], [-0.81, 0.59, 26.48], [-1.7, 2.6, 26.22], [-0.81, 4.6, 25.96], [-2.58, 5.93, 24.91], [-1.7, 1.22, 24.65], [-2.58, 3.23, 24.39], [-0.81, 4.56, 23.34], [-1.7, 6.56, 23.08], [-3.47, 5.21, 22.82], [-2.58, 3.18, 21.78], [-1.7, 5.19, 21.52], [-2.58, 0.49, 21.26], [-3.47, 5.17, 20.21], [-1.7, 3.82, 19.95], [-0.81, 5.83, 19.69], [-2.58, 0.44, 18.64], [-1.7, 2.45, 18.38], [-2.58, 4.45, 18.12], [-5.25, 5.32, 28.05], [-7.02, 3.97, 27.79], [-7.91, 5.97, 27.53], [-6.13, 0.59, 26.48], [-7.02, 2.6, 26.22], [-6.13, 4.6, 25.96], [-7.91, 5.93, 24.91], [-7.02, 1.22, 24.65], [-7.91, 3.23, 24.39], [-6.13, 4.56, 23.34], [-7.02, 6.56, 23.08], [-8.79, 5.21, 22.82], [-7.91, 3.18, 21.78], [-7.02, 5.19, 21.52], [-7.91, 0.49, 21.26], [-8.79, 5.17, 20.21], [-7.02, 3.82, 19.95], [-6.13, 5.83, 19.69], [-7.91, 0.44, 18.64], [-7.02, 2.45, 18.38], [-7.91, 4.45, 18.12]], "relaxed_positions_A": [[-7.13, 1.51, 6.53], [-5.36, 6.39, 6.51], [-5.36, 3.82, 6.87], [-7.13, 5.72, 8.21], [-5.36, 1.29, 8.66], [-7.13, 3.21, 8.48], [-5.36, 4.24, 10.11], [-5.24, 6.58, 10.54], [-7.12, 2.06, 10.75], [-7.07, 5.41, 12.07], [-5.34, 3.41, 12.4], [-5.43, 0.98, 12.69], [-7.85, 2.37, 14.93], [-5.23, 4.97, 14.33], [-7.2, 6.55, 14.43], [-5.38, 1.16, 15.5], [-5.9, 3.42, 16.11], [-6.17, 5.75, 17.0], [-3.58, 1.51, 6.53], [-1.81, 6.39, 6.51], [-1.81, 3.82, 6.87], [-3.59, 5.72, 8.21], [-1.81, 1.29, 8.66], [-3.58, 3.21, 8.48], [-1.81, 4.24, 10.11], [-1.7, 6.58, 10.54], [-3.57, 2.06, 10.75], [-3.52, 5.44, 12.06], [-1.63, 3.4, 12.41], [-1.67, 0.96, 12.72], [-3.5, 2.73, 14.08], [-1.76, 4.9, 14.39], [-3.45, 0.18, 14.14], [-3.29, 2.38, 16.89], [-1.08, 3.3, 16.24], [-3.47, 6.06, 16.43], [-0.04, 1.51, 6.53], [-8.91, 6.39, 6.51], [-8.91, 3.82, 6.87], [-0.04, 5.72, 8.21], [-8.91, 1.29, 8.66], [-0.03, 3.21, 8.48], [-8.9, 4.24, 10.11], [-8.79, 6.58, 10.54], [-0.02, 2.06, 10.75], [-0.02, 5.46, 12.01], [-8.79, 3.27, 12.34], [-8.87, 0.85, 12.76], [-10.56, 2.47, 14.28], [-8.98, 4.81, 14.21], [-0.04, 6.71, 14.61], [-8.82, 6.51, 16.43], [-8.83, 2.41, 17.1], [-0.78, 5.78, 16.91], [-7.91, 1.9, 28.11], [-9.69, 0.56, 27.85], [-10.58, 2.56, 27.59], [-8.8, 3.89, 26.54], [-9.69, 5.89, 26.28], [-8.8, 1.19, 26.02], [-10.58, 2.52, 24.97], [-9.69, 4.52, 24.71], [-10.58, 6.53, 24.45], [-8.8, 1.14, 23.4], [-9.69, 3.15, 23.14], [-0.81, 1.81, 22.85], [-10.58, 6.51, 21.79], [-9.68, 1.83, 21.58], [-10.59, 3.82, 21.25], [-0.78, 1.75, 20.24], [-9.69, 0.39, 19.9], [-8.83, 2.45, 19.72], [-10.57, 3.73, 18.53], [-9.71, 5.83, 18.35], [-10.62, 1.18, 18.11], [-2.59, 1.9, 28.11], [-4.36, 0.56, 27.85], [-5.25, 2.56, 27.59], [-3.48, 3.89, 26.54], [-4.36, 5.89, 26.28], [-3.48, 1.19, 26.02], [-5.25, 2.52, 24.97], [-4.36, 4.52, 24.71], [-5.25, 6.53, 24.45], [-3.48, 1.14, 23.4], [-4.36, 3.15, 23.14], [-6.13, 1.81, 22.86], [-5.25, 6.51, 21.8], [-4.35, 1.84, 21.58], [-5.27, 3.82, 21.25], [-6.1, 1.76, 20.29], [-4.38, 0.38, 19.88], [-3.51, 2.42, 19.68], [-5.29, 3.74, 18.57], [-4.4, 5.84, 18.41], [-5.33, 1.22, 18.11], [-10.58, 5.26, 28.11], [-1.7, 3.91, 27.85], [-2.59, 5.92, 27.59], [-0.81, 0.53, 26.54], [-1.7, 2.54, 26.28], [-0.81, 4.55, 26.02], [-2.59, 5.87, 24.97], [-1.7, 1.17, 24.71], [-2.59, 3.17, 24.45], [-0.81, 4.5, 23.4], [-1.7, 6.51, 23.14], [-3.47, 5.17, 22.85], [-2.59, 3.16, 21.81], [-1.7, 5.18, 21.54], [-2.62, 0.46, 21.25], [-3.46, 5.12, 20.21], [-1.69, 3.73, 19.92], [-0.83, 5.77, 19.66], [-2.56, 0.43, 18.58], [-1.72, 2.47, 18.45], [-2.6, 4.45, 18.15], [-5.25, 5.26, 28.11], [-7.03, 3.91, 27.85], [-7.91, 5.92, 27.59], [-6.14, 0.53, 26.54], [-7.03, 2.54, 26.28], [-6.14, 4.55, 26.02], [-7.91, 5.87, 24.97], [-7.03, 1.17, 24.71], [-7.91, 3.17, 24.45], [-6.14, 4.5, 23.4], [-7.03, 6.51, 23.14], [-8.8, 5.18, 22.85], [-7.92, 3.16, 21.83], [-7.03, 5.18, 21.54], [-7.94, 0.47, 21.26], [-8.8, 5.13, 20.21], [-7.03, 3.76, 19.96], [-6.16, 5.77, 19.69], [-7.85, 0.47, 18.68], [-7.03, 2.51, 18.57], [-8.0, 4.44, 18.12]], "largest_force_eV_per_A": 0.06}, "notes_on_the_results": {"known_limit": "The crystals have begun to react or mix, which the values include, where atoms have lost at least half of their shortest bonds to their own crystal and are bonded to the other: 1 Ge of Pt₂Ge (from Pt to B).", "warnings": ["The interface has rearranged, moving an atom of Pt in Pt₂Ge by 2.3 Å. The work includes that, and another search could end elsewhere."]}, "run_times": ["structure search with the learned potential PET-MAD and D3 (138 atoms): 211 s on 16 vCPUs (Intel Xeon).", "r²SCAN+rVV10 relaxation of a slab in our DFT code, 3 runs (54 to 138 atoms): 102 to 1,512 s each on 16 vCPUs (AMD EPYC).", "r²SCAN+rVV10 single point of a slab in our DFT code (138 atoms): 563 s on 60 vCPUs (AMD EPYC).", "r²SCAN+rVV10 single point of a slab in our DFT code, 2 runs (54 to 84 atoms): 65 to 130 s each on 16 vCPUs (AMD EPYC)."]}